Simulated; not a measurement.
{"series": "A molecule breaks one of a surface atom's bonds (the etchant: HF; the proton's relay: none; the surface: Si(100)-(2×1), with one H on each dimer atom; the site: 1; the atom's end groups: F; the atom's bonds to the solid: 3; the reacting element: Sn; the kind of bond: one to the solid)", "what_changes": "the bond", "about": "These values are gathered from the members' own records, and the series may have further members that aren't given here. A pair of members is compared in the methods that have both. The methods disagree on it if two put it in opposite orders, each by more than any stated margin, and it's otherwise too close to tell if one is within that margin. Signs are counted likewise. A percentage is null where the mean size is within the margin. Agreement between methods doesn't show that they're right.", "quantities": [{"quantity": "the barrier from the lowest earlier minimum on the surface to the saddle, in eV", "methods_and_checks": ["Plane-wave PAW DFT on slabs in VASP 6.6.1, with no zero-point terms. A learned potential proposed the structures, r²SCAN+rVV10 converged them, and any other method is a single point on those. Where 17 saddles from the same search were set against experiments, mostly for small molecules on silicon and metals, r²SCAN+rVV10's energy from the gas was off by 0.38 eV on average (70% of their mean size), and too low in 16. Against seven measured activation energies of eliminations from silanes, halodisilanes and germanes in the gas, r²SCAN+rVV10 with zero-point terms was off by 0.18 eV on average (8%), and missed our mark on the changes between like reactions (0.28 eV off, or about 100% of their mean size). On those molecules ωB97M-V (7%) and CCSD(T) (5%) met our marks. The highest step of one atom's removal didn't predict the measured activation energies of eight whole etches of Si and SiO₂, and missed our mark. Three of those, all by halogens or their atoms, had a stage for which no path to a stable product was found, and the other five were off by 0.8 eV on average (about 80%). These checks, and any counts of repeated searches, are from calculations in our DFT code, another code. The quickest 26 of 28 steps that were searched afresh in both codes had the same sort of outcome, though in one a search found only a part of the path. Their r²SCAN+rVV10 barriers and other energies differed by a mean 0.018 eV (under 2%), and by at most 0.05 eV but for two reaction energies (0.13 and 0.28 eV), whose searches probably found different products. The other 2 weren't compared. RPBE has no dispersion term, so can put a state that dispersion binds, as it does a large adsorbed molecule, far too high. The methods' agreement is therefore also counted without it. A value “on a cluster” is a hybrid's on the slab, corrected to the named method on a cluster that is cut from it, and so isn't independent of that hybrid's."], "members": [{"member": "to *Si (a back bond)", "note": "Its own record lists a doubt.", "r²SCAN+rVV10": 1.56, "HSE06-D3(BJ)": 1.75, "rev-vdW-DF2": 1.51, "RPBE": 1.51, "ωB97M-V on a cluster": 1.83}, {"member": "to *SiH (a dimer bond)", "note": "Its own record lists a doubt.", "r²SCAN+rVV10": 1.35, "HSE06-D3(BJ)": 1.46, "rev-vdW-DF2": 1.28, "RPBE": 1.3, "ωB97M-V on a cluster": 1.52}], "agreement": {"margin": 0.03, "all methods but RPBE and ωB97M-V on a cluster": {"on_each_member's_sign": {"agree": 2, "disagree": 0}, "on_each_pair's_order": {"agree": 1, "disagree": 0}}, "all methods": {"on_each_member's_sign": {"agree": 2, "disagree": 0}, "on_each_pair's_order": {"agree": 1, "disagree": 0}}, "HSE06-D3(BJ) against r²SCAN+rVV10": {"on_each_member's_sign": {"agree": 2, "disagree": 0}, "on_each_pair's_order": {"agree": 1, "disagree": 0}, "mean_difference": 0.15, "mean_absolute_difference_as_percent_of_the_mean_size": 10.3, "mean_absolute_difference_in_changes_between_members_as_percent_of_their_mean_size": 38.1}, "rev-vdW-DF2 against r²SCAN+rVV10": {"on_each_member's_sign": {"agree": 2, "disagree": 0}, "on_each_pair's_order": {"agree": 1, "disagree": 0}, "mean_difference": -0.06, "mean_absolute_difference_as_percent_of_the_mean_size": 4.1, "mean_absolute_difference_in_changes_between_members_as_percent_of_their_mean_size": 9.5}, "RPBE against r²SCAN+rVV10": {"on_each_member's_sign": {"agree": 2, "disagree": 0}, "on_each_pair's_order": {"agree": 1, "disagree": 0}, "mean_difference": -0.05, "mean_absolute_difference_as_percent_of_the_mean_size": 3.4, "mean_absolute_difference_in_changes_between_members_as_percent_of_their_mean_size": 0.0}, "ωB97M-V on a cluster against r²SCAN+rVV10": {"on_each_member's_sign": {"agree": 2, "disagree": 0}, "on_each_pair's_order": {"agree": 1, "disagree": 0}, "mean_difference": 0.22, "mean_absolute_difference_as_percent_of_the_mean_size": 15.1, "mean_absolute_difference_in_changes_between_members_as_percent_of_their_mean_size": 47.6}}}, {"quantity": "the largest rise on the whole way from the reactants to the products, any desorption included, in eV", "methods_and_checks": ["Plane-wave PAW DFT on slabs in VASP 6.6.1, with no zero-point terms. A learned potential proposed the structures, r²SCAN+rVV10 converged them, and any other method is a single point on those. Where 17 saddles from the same search were set against experiments, mostly for small molecules on silicon and metals, r²SCAN+rVV10's energy from the gas was off by 0.38 eV on average (70% of their mean size), and too low in 16. Against seven measured activation energies of eliminations from silanes, halodisilanes and germanes in the gas, r²SCAN+rVV10 with zero-point terms was off by 0.18 eV on average (8%), and missed our mark on the changes between like reactions (0.28 eV off, or about 100% of their mean size). On those molecules ωB97M-V (7%) and CCSD(T) (5%) met our marks. The highest step of one atom's removal didn't predict the measured activation energies of eight whole etches of Si and SiO₂, and missed our mark. Three of those, all by halogens or their atoms, had a stage for which no path to a stable product was found, and the other five were off by 0.8 eV on average (about 80%). These checks, and any counts of repeated searches, are from calculations in our DFT code, another code. The quickest 26 of 28 steps that were searched afresh in both codes had the same sort of outcome, though in one a search found only a part of the path. Their r²SCAN+rVV10 barriers and other energies differed by a mean 0.018 eV (under 2%), and by at most 0.05 eV but for two reaction energies (0.13 and 0.28 eV), whose searches probably found different products. The other 2 weren't compared. RPBE has no dispersion term, so can put a state that dispersion binds, as it does a large adsorbed molecule, far too high. The methods' agreement is therefore also counted without it. A value “on a cluster” is a hybrid's on the slab, corrected to the named method on a cluster that is cut from it, and so isn't independent of that hybrid's."], "members": [{"member": "to *Si (a back bond)", "note": "Its own record lists a doubt.", "r²SCAN+rVV10": 1.56, "HSE06-D3(BJ)": 1.75, "rev-vdW-DF2": 1.51, "RPBE": 1.51, "ωB97M-V on a cluster": 1.83}, {"member": "to *SiH (a dimer bond)", "note": "Its own record lists a doubt.", "r²SCAN+rVV10": 1.35, "HSE06-D3(BJ)": 1.46, "rev-vdW-DF2": 1.28, "RPBE": 1.3, "ωB97M-V on a cluster": 1.52}], "agreement": {"margin": 0.03, "all methods but RPBE and ωB97M-V on a cluster": {"on_each_member's_sign": {"agree": 2, "disagree": 0}, "on_each_pair's_order": {"agree": 1, "disagree": 0}}, "all methods": {"on_each_member's_sign": {"agree": 2, "disagree": 0}, "on_each_pair's_order": {"agree": 1, "disagree": 0}}, "HSE06-D3(BJ) against r²SCAN+rVV10": {"on_each_member's_sign": {"agree": 2, "disagree": 0}, "on_each_pair's_order": {"agree": 1, "disagree": 0}, "mean_difference": 0.15, "mean_absolute_difference_as_percent_of_the_mean_size": 10.3, "mean_absolute_difference_in_changes_between_members_as_percent_of_their_mean_size": 38.1}, "rev-vdW-DF2 against r²SCAN+rVV10": {"on_each_member's_sign": {"agree": 2, "disagree": 0}, "on_each_pair's_order": {"agree": 1, "disagree": 0}, "mean_difference": -0.06, "mean_absolute_difference_as_percent_of_the_mean_size": 4.1, "mean_absolute_difference_in_changes_between_members_as_percent_of_their_mean_size": 9.5}, "RPBE against r²SCAN+rVV10": {"on_each_member's_sign": {"agree": 2, "disagree": 0}, "on_each_pair's_order": {"agree": 1, "disagree": 0}, "mean_difference": -0.05, "mean_absolute_difference_as_percent_of_the_mean_size": 3.4, "mean_absolute_difference_in_changes_between_members_as_percent_of_their_mean_size": 0.0}, "ωB97M-V on a cluster against r²SCAN+rVV10": {"on_each_member's_sign": {"agree": 2, "disagree": 0}, "on_each_pair's_order": {"agree": 1, "disagree": 0}, "mean_difference": 0.22, "mean_absolute_difference_as_percent_of_the_mean_size": 15.1, "mean_absolute_difference_in_changes_between_members_as_percent_of_their_mean_size": 47.6}}}, {"quantity": "the saddle's energy from the gas, in eV", "methods_and_checks": ["Plane-wave PAW DFT on slabs in VASP 6.6.1, with no zero-point terms. A learned potential proposed the structures, r²SCAN+rVV10 converged them, and any other method is a single point on those. Where 17 saddles from the same search were set against experiments, mostly for small molecules on silicon and metals, r²SCAN+rVV10's energy from the gas was off by 0.38 eV on average (70% of their mean size), and too low in 16. Against seven measured activation energies of eliminations from silanes, halodisilanes and germanes in the gas, r²SCAN+rVV10 with zero-point terms was off by 0.18 eV on average (8%), and missed our mark on the changes between like reactions (0.28 eV off, or about 100% of their mean size). On those molecules ωB97M-V (7%) and CCSD(T) (5%) met our marks. The highest step of one atom's removal didn't predict the measured activation energies of eight whole etches of Si and SiO₂, and missed our mark. Three of those, all by halogens or their atoms, had a stage for which no path to a stable product was found, and the other five were off by 0.8 eV on average (about 80%). These checks, and any counts of repeated searches, are from calculations in our DFT code, another code. The quickest 26 of 28 steps that were searched afresh in both codes had the same sort of outcome, though in one a search found only a part of the path. Their r²SCAN+rVV10 barriers and other energies differed by a mean 0.018 eV (under 2%), and by at most 0.05 eV but for two reaction energies (0.13 and 0.28 eV), whose searches probably found different products. The other 2 weren't compared. RPBE has no dispersion term, so can put a state that dispersion binds, as it does a large adsorbed molecule, far too high. The methods' agreement is therefore also counted without it. A value “on a cluster” is a hybrid's on the slab, corrected to the named method on a cluster that is cut from it, and so isn't independent of that hybrid's."], "members": [{"member": "to *Si (a back bond)", "note": "Its own record lists a doubt.", "r²SCAN+rVV10": 0.92, "HSE06-D3(BJ)": 1.19, "rev-vdW-DF2": 0.92, "RPBE": 1.25, "ωB97M-V on a cluster": 1.26}, {"member": "to *SiH (a dimer bond)", "note": "Its own record lists a doubt.", "r²SCAN+rVV10": 0.71, "HSE06-D3(BJ)": 0.9, "rev-vdW-DF2": 0.7, "RPBE": 1.06, "ωB97M-V on a cluster": 0.96}], "agreement": {"margin": 0.03, "all methods but RPBE and ωB97M-V on a cluster": {"on_each_member's_sign": {"agree": 2, "disagree": 0}, "on_each_pair's_order": {"agree": 1, "disagree": 0}}, "all methods": {"on_each_member's_sign": {"agree": 2, "disagree": 0}, "on_each_pair's_order": {"agree": 1, "disagree": 0}}, "HSE06-D3(BJ) against r²SCAN+rVV10": {"on_each_member's_sign": {"agree": 2, "disagree": 0}, "on_each_pair's_order": {"agree": 1, "disagree": 0}, "mean_difference": 0.23, "mean_absolute_difference_as_percent_of_the_mean_size": 28.2, "mean_absolute_difference_in_changes_between_members_as_percent_of_their_mean_size": 38.1}, "rev-vdW-DF2 against r²SCAN+rVV10": {"on_each_member's_sign": {"agree": 2, "disagree": 0}, "on_each_pair's_order": {"agree": 1, "disagree": 0}, "mean_difference": -0.005, "mean_absolute_difference_as_percent_of_the_mean_size": 0.6, "mean_absolute_difference_in_changes_between_members_as_percent_of_their_mean_size": 4.8}, "RPBE against r²SCAN+rVV10": {"on_each_member's_sign": {"agree": 2, "disagree": 0}, "on_each_pair's_order": {"agree": 1, "disagree": 0}, "mean_difference": 0.34, "mean_absolute_difference_as_percent_of_the_mean_size": 41.7, "mean_absolute_difference_in_changes_between_members_as_percent_of_their_mean_size": 9.5}, "ωB97M-V on a cluster against r²SCAN+rVV10": {"on_each_member's_sign": {"agree": 2, "disagree": 0}, "on_each_pair's_order": {"agree": 1, "disagree": 0}, "mean_difference": 0.295, "mean_absolute_difference_as_percent_of_the_mean_size": 36.2, "mean_absolute_difference_in_changes_between_members_as_percent_of_their_mean_size": 42.9}}}, {"quantity": "the adsorption energy, in eV", "methods_and_checks": ["Plane-wave PAW DFT on slabs in VASP 6.6.1, with no zero-point terms. A learned potential proposed the structures, r²SCAN+rVV10 converged them, and any other method is a single point on those. Where 17 saddles from the same search were set against experiments, mostly for small molecules on silicon and metals, r²SCAN+rVV10's energy from the gas was off by 0.38 eV on average (70% of their mean size), and too low in 16. Against seven measured activation energies of eliminations from silanes, halodisilanes and germanes in the gas, r²SCAN+rVV10 with zero-point terms was off by 0.18 eV on average (8%), and missed our mark on the changes between like reactions (0.28 eV off, or about 100% of their mean size). On those molecules ωB97M-V (7%) and CCSD(T) (5%) met our marks. The highest step of one atom's removal didn't predict the measured activation energies of eight whole etches of Si and SiO₂, and missed our mark. Three of those, all by halogens or their atoms, had a stage for which no path to a stable product was found, and the other five were off by 0.8 eV on average (about 80%). These checks, and any counts of repeated searches, are from calculations in our DFT code, another code. The quickest 26 of 28 steps that were searched afresh in both codes had the same sort of outcome, though in one a search found only a part of the path. Their r²SCAN+rVV10 barriers and other energies differed by a mean 0.018 eV (under 2%), and by at most 0.05 eV but for two reaction energies (0.13 and 0.28 eV), whose searches probably found different products. The other 2 weren't compared. RPBE has no dispersion term, so can put a state that dispersion binds, as it does a large adsorbed molecule, far too high. The methods' agreement is therefore also counted without it. A value “on a cluster” is a hybrid's on the slab, corrected to the named method on a cluster that is cut from it, and so isn't independent of that hybrid's."], "members": [{"member": "to *Si (a back bond)", "note": "Its own record lists a doubt.", "r²SCAN+rVV10": -0.64, "HSE06-D3(BJ)": -0.56, "rev-vdW-DF2": -0.59, "RPBE": -0.26, "ωB97M-V on a cluster": -0.58}, {"member": "to *SiH (a dimer bond)", "note": "Its own record lists a doubt.", "r²SCAN+rVV10": -0.64, "HSE06-D3(BJ)": -0.56, "rev-vdW-DF2": -0.59, "RPBE": -0.25, "ωB97M-V on a cluster": -0.56}], "agreement": {"margin": 0.03, "all methods but RPBE and ωB97M-V on a cluster": {"on_each_member's_sign": {"agree": 2, "disagree": 0}, "on_each_pair's_order": {"agree": 0, "disagree": 0, "too_close_to_tell": 1}}, "all methods": {"on_each_member's_sign": {"agree": 2, "disagree": 0}, "on_each_pair's_order": {"agree": 0, "disagree": 0, "too_close_to_tell": 1}}, "HSE06-D3(BJ) against r²SCAN+rVV10": {"on_each_member's_sign": {"agree": 2, "disagree": 0}, "on_each_pair's_order": {"agree": 0, "disagree": 0, "too_close_to_tell": 1}, "mean_difference": 0.08, "mean_absolute_difference_as_percent_of_the_mean_size": 12.5, "mean_absolute_difference_in_changes_between_members_as_percent_of_their_mean_size": null}, "rev-vdW-DF2 against r²SCAN+rVV10": {"on_each_member's_sign": {"agree": 2, "disagree": 0}, "on_each_pair's_order": {"agree": 0, "disagree": 0, "too_close_to_tell": 1}, "mean_difference": 0.05, "mean_absolute_difference_as_percent_of_the_mean_size": 7.8, "mean_absolute_difference_in_changes_between_members_as_percent_of_their_mean_size": null}, "RPBE against r²SCAN+rVV10": {"on_each_member's_sign": {"agree": 2, "disagree": 0}, "on_each_pair's_order": {"agree": 0, "disagree": 0, "too_close_to_tell": 1}, "mean_difference": 0.385, "mean_absolute_difference_as_percent_of_the_mean_size": 60.2, "mean_absolute_difference_in_changes_between_members_as_percent_of_their_mean_size": null}, "ωB97M-V on a cluster against r²SCAN+rVV10": {"on_each_member's_sign": {"agree": 2, "disagree": 0}, "on_each_pair's_order": {"agree": 0, "disagree": 0, "too_close_to_tell": 1}, "mean_difference": 0.07, "mean_absolute_difference_as_percent_of_the_mean_size": 10.9, "mean_absolute_difference_in_changes_between_members_as_percent_of_their_mean_size": null}}}, {"quantity": "the reaction energy, in eV", "methods_and_checks": ["Plane-wave PAW DFT on slabs in VASP 6.6.1, with no zero-point terms. A learned potential proposed the structures, r²SCAN+rVV10 converged them, and any other method is a single point on those. Where 17 saddles from the same search were set against experiments, mostly for small molecules on silicon and metals, r²SCAN+rVV10's energy from the gas was off by 0.38 eV on average (70% of their mean size), and too low in 16. Against seven measured activation energies of eliminations from silanes, halodisilanes and germanes in the gas, r²SCAN+rVV10 with zero-point terms was off by 0.18 eV on average (8%), and missed our mark on the changes between like reactions (0.28 eV off, or about 100% of their mean size). On those molecules ωB97M-V (7%) and CCSD(T) (5%) met our marks. The highest step of one atom's removal didn't predict the measured activation energies of eight whole etches of Si and SiO₂, and missed our mark. Three of those, all by halogens or their atoms, had a stage for which no path to a stable product was found, and the other five were off by 0.8 eV on average (about 80%). These checks, and any counts of repeated searches, are from calculations in our DFT code, another code. The quickest 26 of 28 steps that were searched afresh in both codes had the same sort of outcome, though in one a search found only a part of the path. Their r²SCAN+rVV10 barriers and other energies differed by a mean 0.018 eV (under 2%), and by at most 0.05 eV but for two reaction energies (0.13 and 0.28 eV), whose searches probably found different products. The other 2 weren't compared. RPBE has no dispersion term, so can put a state that dispersion binds, as it does a large adsorbed molecule, far too high. The methods' agreement is therefore also counted without it. A value “on a cluster” is a hybrid's on the slab, corrected to the named method on a cluster that is cut from it, and so isn't independent of that hybrid's."], "members": [{"member": "to *Si (a back bond)", "note": "Its own record lists a doubt.", "r²SCAN+rVV10": -0.11, "HSE06-D3(BJ)": 0.16, "rev-vdW-DF2": -0.04, "RPBE": 0.28, "ωB97M-V on a cluster": 0.03}, {"member": "to *SiH (a dimer bond)", "note": "Its own record lists a doubt.", "r²SCAN+rVV10": -0.58, "HSE06-D3(BJ)": -0.36, "rev-vdW-DF2": -0.49, "RPBE": -0.07, "ωB97M-V on a cluster": -0.52}], "agreement": {"margin": 0.03, "all methods but RPBE and ωB97M-V on a cluster": {"on_each_member's_sign": {"agree": 1, "disagree": 1}, "on_each_pair's_order": {"agree": 1, "disagree": 0}}, "all methods": {"on_each_member's_sign": {"agree": 1, "disagree": 1}, "on_each_pair's_order": {"agree": 1, "disagree": 0}}, "HSE06-D3(BJ) against r²SCAN+rVV10": {"on_each_member's_sign": {"agree": 1, "disagree": 1}, "on_each_pair's_order": {"agree": 1, "disagree": 0}, "mean_difference": 0.245, "mean_absolute_difference_as_percent_of_the_mean_size": 71.0, "mean_absolute_difference_in_changes_between_members_as_percent_of_their_mean_size": 10.6}, "rev-vdW-DF2 against r²SCAN+rVV10": {"on_each_member's_sign": {"agree": 2, "disagree": 0}, "on_each_pair's_order": {"agree": 1, "disagree": 0}, "mean_difference": 0.08, "mean_absolute_difference_as_percent_of_the_mean_size": 23.2, "mean_absolute_difference_in_changes_between_members_as_percent_of_their_mean_size": 4.3}, "RPBE against r²SCAN+rVV10": {"on_each_member's_sign": {"agree": 1, "disagree": 1}, "on_each_pair's_order": {"agree": 1, "disagree": 0}, "mean_difference": 0.45, "mean_absolute_difference_as_percent_of_the_mean_size": 130.4, "mean_absolute_difference_in_changes_between_members_as_percent_of_their_mean_size": 25.5}, "ωB97M-V on a cluster against r²SCAN+rVV10": {"on_each_member's_sign": {"agree": 1, "disagree": 0, "too_close_to_tell": 1}, "on_each_pair's_order": {"agree": 1, "disagree": 0}, "mean_difference": 0.1, "mean_absolute_difference_as_percent_of_the_mean_size": 29.0, "mean_absolute_difference_in_changes_between_members_as_percent_of_their_mean_size": 17.0}}}]}